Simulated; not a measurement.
{"formula": "Sr2PdIn7", "space_group": "P-4m2", "property": "plasma frequency and Fermi velocity", "method": {"name": "r²SCAN", "program": "The DFT code and BoltzTraP2 26.3.1", "known_error": "In our tests on 28 metals, its plasma frequencies missed the measured ones by 13% in the median and were mostly too high, most of all in the magnets Fe and FeSn, at 1.7 and 2.6 times the measured."}, "notes": ["BoltzTraP2 interpolated the bands from 3248 irreducible k-points. The sums over the Fermi surface are at 300 K, without spin–orbit coupling. The plasma frequency is Drude's, unscreened. All electrons are taken to have one mean free path λ, which isn't calculated. Correlations that make electrons heavier are left out."], "structure": {"cell": {"a": 4.741, "c": 12.175}, "sites": [["Sr", "2g", 0, 0.5, 0.2323], ["Pd", "1a", 0, 0, 0], ["In", "1b", 0.5, 0.5, 0], ["In", "1c", 0.5, 0.5, 0.5], ["In", "1d", 0, 0, 0.5], ["In", "2g", 0, 0.5, 0.6454], ["In", "2g", 0, 0.5, 0.8769]], "relaxed_in": "r²SCAN", "starting_structure": "a calculated one from the Alexandria database"}, "values": {"plasma_frequency_eV": 4.41, "rms_fermi_velocity_1e5_m_per_s": 7.82, "resistivity_times_mean_free_path_1e-16_ohm_m2": 20.7, "lowest_plasma_frequency_eV": 3.29, "highest_plasma_frequency_eV": 4.88, "resistivity_times_mean_free_path_along_best_axis_1e-16_ohm_m2": 17.3, "resistivity_times_mean_free_path_along_worst_axis_1e-16_ohm_m2": 34.5}, "ground_state": {"method": "r²SCAN", "program": "dft", "energy_above_hull_meV_per_atom": 71, "magnetic_order": "none"}, "notes_on_the_results": {"notes": ["The plasma frequency is 4.88 eV in the ab plane and 3.29 along c, with a root mean square of 4.41. On their own k-mesh, these sums have 0.33 states per eV and atom at the Fermi level.", "The resistivity times λ is 17.3 × 10⁻¹⁶ Ω m² in the ab plane and 34.5 along c, with a harmonic mean of 20.7."]}, "run_times": {"this_property": ["r²SCAN single point with band energies (10 atoms, 196 k-points, bands at 40 k-points): 30 s on 4 vCPUs (AMD EPYC).", "r²SCAN single point with band energies, 11 runs (10 atoms, 196 k-points): from 11 s (bands at 192 k-points) to 62 s (bands at 1,624 k-points) on 16 vCPUs (AMD EPYC), summing to 6.2 min.", "BoltzTraP2, band interpolation and Boltzmann transport, 5 runs (10 atoms, 5 bands): from 6 s (40 irreducible k-points) to 15 s (1,245 irreducible k-points) on 4 vCPUs (Intel Xeon), summing to 45 s.", "BoltzTraP2, band interpolation and Boltzmann transport (10 atoms, 5 bands, 3,248 irreducible k-points): 61 s on 32 vCPUs (AMD EPYC).", "Together these used 2.3 vCPU-hours."]}}